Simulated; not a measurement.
{"formula": "Rb3NaMn2Br9", "space_group": "P-3m1", "property": "relaxed structure and formation energy", "method": {"name": "r²SCAN+U+rVV10 (U = 1.7 eV on Mn)", "program": "dft", "known_error": "On oxides and halides with a U in our tests, it missed measured formation enthalpies by 0.03 eV per atom and volumes by 2% on average. Its competing phases and elements may have used any of our builds. Put on one zero, their energies agreed within 0.13 meV per atom in nine of ten, but about one magnetic run in fifty ended in another state."}, "notes": ["A learned potential took the relaxation's first steps, and DFT finished it. No distortion of lower symmetry was looked for, except any that an order of spins or orbitals brings, so the crystal may be unstable against one.", "The hull is built from a list of measured and predicted phases of these elements, in the same method. Most of those were relaxed by a learned potential and then loosely by DFT, which in a few left the potential's cell as it was.", "The energies of the metals with a U, and of O₂, F₂ and Cl₂, each have a shift that is fitted to measured formation enthalpies.", "The states at the Fermi level are averaged over about 0.1 eV.", "A label such as Rb1 counts that element's sites, in the structure's order.", "The formation energy is relative to bcc Rb, bcc Na, Mn's fitted energy and solid Br₂.", "Our list of phases has no other structure of this formula, so none was compared.", "r²SCAN+U+rVV10 can choose the wrong magnetic order, or give one to a crystal that really has none."], "caution": "Some of these results are doubtful; see the notes after them.", "structure": {"cell": {"a": 7.528, "c": 9.319}, "sites": [["Rb", "1a", 0, 0, 0], ["Rb", "2d", "1/3", "2/3", 0.341], ["Na", "1b", 0, 0, 0.5], ["Mn", "2d", "1/3", "2/3", 0.8322], ["Br", "3e", 0.5, 0, 0], ["Br", "6i", 0.1709, 0.8291, 0.6806]], "relaxed_in": "r²SCAN+U+rVV10 (U = 1.7 eV on Mn)", "before_relaxation": {"source": "a calculated one from the Alexandria database", "space_group": "P-3m1", "cell": {"a": 7.638, "c": 9.518}, "sites": [["Rb", "1a", 0, 0, 0], ["Rb", "2d", "1/3", "2/3", 0.335], ["Na", "1b", 0, 0, 0.5], ["Mn", "2d", "1/3", "2/3", 0.8335], ["Br", "3e", 0.5, 0, 0], ["Br", "6i", 0.1732, 0.8268, 0.6855]]}}, "values": {"formation_energy_eV_per_atom": -1.54, "energy_above_hull_meV_per_atom": 31, "band_gap_eV": 0.0, "states_at_fermi_level_per_eV_per_atom": 0.13, "unenhanced_sommerfeld_coefficient_mJ_per_K2_per_mol_of_atoms": 0.31, "density_g_per_cm3": 4.02, "volume_Å3_per_atom": 30.49, "magnetic_order": "ferromagnetic", "kind_of_order_is_decided_in_this_method": false, "net_moment_μB_per_formula_unit": 9.0, "dimensions_of_bonding": 3, "is_polar": false, "nearest_neighbours_Å": {"Mn–Br": 2.55, "Na–Br": 2.79, "Rb–Br": 3.72}, "neighbours": {"Rb1": "12 Br (6 at 3.72 and 6 at 3.76 Å) [RbBr₁₂ cuboctahedron]", "Rb2": "12 Br (6 at 3.77, 3 at 3.81 and 3 at 3.85 Å) [RbBr₁₂ cuboctahedron]", "Na": "6 Br at 2.79 Å [NaBr₆ octahedron]", "Mn": "6 Br (3 at 2.55 and 3 at 2.68 Å) [MnBr₆ octahedron]", "Br1": "2 Mn at 2.68 Å (180° apart) and 4 Rb (2 at 3.76 and 2 at 3.85 Å)", "Br2": "1 Mn at 2.55 Å, 1 Na at 2.79 Å and 4 Rb (1 at 3.72, 2 at 3.77 and 1 at 3.81 Å)"}, "lowest_mixture_of_other_formulas": [{"formula": "RbMnBr3", "space_group": "Pnma", "share_of_atoms": 0.611, "formation_energy_eV_per_atom": -1.585, "structure_is_by_analogy": true}, {"formula": "NaBr", "space_group": "Fm-3m", "share_of_atoms": 0.133, "formation_energy_eV_per_atom": -1.8, "structure_is_from": "the Materials Project"}, {"formula": "RbBr3", "space_group": "Pnma", "share_of_atoms": 0.133, "formation_energy_eV_per_atom": -1.063, "structure_is_by_analogy": true}, {"formula": "Rb4MnBr6", "space_group": "R-3c", "share_of_atoms": 0.122, "formation_energy_eV_per_atom": -1.812, "structure_is_by_analogy": true}], "energy_above_that_mixture_meV_per_atom": 31}, "notes_on_the_results": {"notes": ["Through its 6 Br, Na shares corners with 6 Mn. Through its 6 Br, Mn shares corners with 3 Na and 3 Mn (Mn–Br–Mn 180°). That count leaves out Rb.", "The magnetic order is undecided, since the lowest states are too close to rank with confidence.", "The Mn ions lie on a symmetry axis and, by a rough count from the net moment, may have their d level partly filled, and no run started from a Jahn–Teller distortion that alternates from ion to ion. So r²SCAN+U+rVV10 could have missed a gap that needs such a distortion, or an order of the orbitals or charges.", "Occupations of the d shells' natural orbitals, out of 1 for each spin, with U = 1.7 eV on Mn: Mn, majority 1.00 × 3, 0.93 × 2 and minority 0.13 × 2, 0.04 × 3.", "The electrons with a U may settle in several states, and this is the lowest that a search found in this cell.", "Its Fermi level lies about 0.2 eV below a gap of about 3.0 eV, with 1 hole between them for every 15 atoms.", "The crystal comes out as a metal with its U, which suits insulators: a U favours moments, and an order of charges or orbitals that would open a gap can be missed."]}, "run_times": {"relaxation_and_ground_state": ["The learned potential PET-OMat, first guess at the structure, which DFT may not use (15 atoms): 10 s on 4 vCPUs (AMD EPYC).", "r²SCAN+U+rVV10 single point, 4 runs (15 atoms, 18 k-points, spin-polarised): from 22 s (light settings) to 31 s on 4 vCPUs (Intel Xeon), summing to 1.8 min.", "r²SCAN+U+rVV10 single point, 13 runs (spin-polarised): from 5 s (15 atoms, 72 k-points, light settings) to 31 s (60 atoms, 48 k-points, light settings) on 16 vCPUs, summing to 4.0 min.", "r²SCAN+U+rVV10 search for the lowest filling of the orbitals, 2 runs (15 atoms, 9 k-points, spin-polarised, light settings): 30 s each on 4 vCPUs (Intel Xeon).", "r²SCAN+U+rVV10 relaxation (15 atoms, 100 k-points, spin-polarised, 5 steps): 11 s on 16 vCPUs (AMD EPYC).", "r²SCAN+U+rVV10 single point with band energies, 2 runs (15 atoms, 288 k-points, spin-polarised): 24 s (bands at 38 k-points) and 38 s (bands at 84 k-points) on 16 vCPUs (Intel Xeon).", "Together these used 95 vCPU-minutes."]}}